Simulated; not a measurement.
{"formula": "BaLaMgTaO6", "space_group": "F-43m", "property": "spin–orbit splittings at the band edges", "method": {"name": "r²SCAN with spin–orbit coupling", "program": "dft", "known_error": "In our tests on 11 semiconductors with no atom heavier than tellurium, r²SCAN's split-off energies were typically 5% under the measured ones (in Carrier and Wei, arXiv:cond-mat/0403409), while its gaps are usually too narrow, and its spin splittings have had only one test against measurement (Sakano et al., arXiv:1205.3005)."}, "notes": ["The bands, and so the gap, were made self-consistent with spin–orbit coupling, with no atom moved.", "The remaining notes are on the crystal's structure and ground state.", "In a wide-gap oxide of Ti, V, Nb, Ta, Mo or W, the gap in r²SCAN is typically 0 to 15% below the measured edge of absorption, by our tests."], "structure": {"cell": {"a": 8.049}, "sites": [["Ba", "4a", 0, 0, 0], ["La", "4b", 0.5, 0.5, 0.5], ["Mg", "4c", 0.25, 0.25, 0.25], ["Ta", "4d", 0.75, 0.75, 0.75], ["O", "24g", 0.5044, 0.25, 0.25]], "relaxed_in": "r²SCAN", "starting_structure": "a calculated one from the Materials Project"}, "values": {"r²SCAN_gap_without_the_coupling_eV": 3.69, "r²SCAN_gap_with_the_coupling_eV": 3.67, "valence_top_at": "Γ", "conduction_bottom_at": "X", "valence_spin_splitting_meV": 0, "conduction_spin_splitting_meV": 0, "conduction_spin_splitting_coefficient_α_eV_Å": 0.05}, "ground_state": {"method": "r²SCAN", "program": "dft", "energy_above_hull_meV_per_atom": 58, "magnetic_order": "none"}, "notes_on_the_results": {"notes": ["Without the coupling, the valence edge at Γ is a threefold level. With it, the second pair of levels there lies under 1 meV lower than the first, and the third 18 meV lower. The closest fit to one threefold level has a split-off energy of 18 meV. That doesn't count as a value, since without the coupling another level lies only 149 meV beyond it, and may be among those pairs.", "Without the coupling, the conduction edge isn't a threefold level that lies clear of the other bands, so it gets no split-off energy.", "Spins at the valence edge: the band's two branches lie within 1 meV of each other. At Γ the level is fourfold, or nearly, so no one linear coefficient describes it.", "Spins at the conduction edge: the band's two branches lie within 1 meV of each other. Near X they part by 2αk, with a linear coefficient α of 0.05 eV Å across [1 0 0] and next to nothing along it. The spins turn the opposite way to k as k goes round the point, in Dresselhaus's pattern. Their component along any one axis makes up at most 50% of their squared length, with each direction of k weighted by its splitting squared. The points that are equivalent to it, or nearly, have other axes, and over them all the share is 33%. Rashba's pattern makes up 0% of the spins' squared length, with the same weights."]}, "run_times": {"this_property": ["r²SCAN+SOC single point with band energies (10 atoms, 4×4×4 k-mesh, with a search for the band edges over many further k-points): 12 s on 16 vCPUs (AMD EPYC)."]}}